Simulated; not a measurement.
{"formula": "YIr6Si4", "space_group": "P-6m2", "property": "Bader charges", "method": {"name": "r²SCAN, with Bader's analysis of the density", "program": "our DFT code", "known_error": "In our tests on over 100 crystals, our DFT code's and VASP's mean charges of an element differed by 0.01 e in the median, and by about 0.3 e at most, in perchlorates, where our DFT code's match a calculation with all the electrons."}, "notes": ["Sites are numbered by element in the order of the structure's list, and are given only where an element's atoms differ by 0.05 e or more.", "A Bader charge is not an oxidation state: in a salt it's usually smaller, and in an alloy it also counts how the atoms share the space.", "Our own script averages the atoms' charges, and gives any maximum of the density on a bond between two like atoms of a non-metal or metalloid to those atoms.", "Electrons between the atoms, as in an electride, count as an atom's unless the density has a maximum there.", "The values leave out spin–orbit coupling."], "values": {"mean_charges_e": {"Y": 1.84, "Ir": -1.12, "Si": 1.22}, "charges_of_unlike_sites_e": {"Ir1": -0.97, "Ir2": -1.26, "Si1": 1.49, "Si2": 1.12}, "mean_basin_volumes_Å3": {"Y": 13.7, "Ir": 18.7, "Si": 8.9}}, "structure": {"cell": {"a": 6.986, "c": 3.816}, "sites": [["Y", "1a", 0, 0, 0], ["Ir", "3j", 0.5329, 0.4671, 0], ["Ir", "3k", 0.1978, 0.8022, 0.5], ["Si", "1c", "1/3", "2/3", 0], ["Si", "3k", 0.8033, 0.1967, 0.5]], "relaxed_in": "r²SCAN", "starting_structure": "a calculated one from the Alexandria database"}, "ground_state": {"method": "r²SCAN", "program": "our DFT code", "energy_above_hull_meV_per_atom": 2, "magnetic_order": "none"}, "run_times": {"this_property": ["Our DFT code, r²SCAN single point with Bader charges (11 atoms, 637 k-points): 71 s on 4 vCPUs (AMD EPYC)."]}}